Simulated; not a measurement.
{"title": "the first reaction of H₂O₂ near the Si–Si back bond of (*Si)SiF₃, on Si(100)-(2×1), with one H on each dimer atom (after 2 HF)", "sort": "an etchant's first reaction at a bond", "process": "chemical etching, by neutral molecules or atoms in a vacuum, with no ions, light or solvent", "equation": "the surface + H₂O₂(g) → H₂O (near the surface, with no covalent bond to it) + O (on its neighbour Si48 and the site's own Si49), with the surface's Si48–Si49 (the named bond) parted", "notation": "A star marks an atom that is bound to the rest of the solid, a dot a dangling bond, and (g) one molecule or atom in the gas.", "surface": "Si(100)-(2×1), with one H on each dimer atom. On the reacting Si atom, F took the place of H. The surface had already been through (*Si)₂(*SiH)SiF + HF(g) → (*Si)₂SiF₂ + *SiH₂. Then came (*Si)₂SiF₂ + HF(g) → (*Si)SiF₃ + *SiH. Each earlier step gave the lowest such product that a search found, whatever its barrier.", "molecules": ["H₂O₂, hydrogen peroxide"], "method": {"slab": "The slab was cut from the bulk crystal, with 7 atomic layers and an H-capped back. The lowest 2 layers and their H are held. For this record DFT relaxed all but the 32 held atoms of the slab's 84 (Si₅₆H₂₅F₃), in a periodic cell of 10.87 by 10.87 Å at 90° (1.18 nm²) that is 27.5 Å high.", "dft": "Plane-wave PAW DFT, with a cutoff of 570 eV (around which the plane waves fade out), a 2×2 mesh of k-points shifted from Γ by 0.5 and 0.5 of a step, Gaussian smearing of 0.01 eV and a dipole correction. Each gas is one molecule in a box, at the same cutoff. Structures were converged on r²SCAN+rVV10's own forces, to 0.03 eV/Å unless a doubt says otherwise, by our optimiser, in which a learned potential only chooses the next point. Each energy is then a single point with a search for lower electronic states, magnetic ones included. The values in HSE06-D3(BJ), rev-vdW-DF2 and RPBE are such single points on r²SCAN+rVV10's structures, and not those methods' own minima or saddles. RPBE has no dispersion term, so can put a state that dispersion binds, as it does a large adsorbed molecule, far too high. The values on a finer k-mesh are single points on the same structures.", "search": "Paths were searched with the potential PET-MAD (PET-MAD-S 1.6, learned from r²SCAN without spin), with D3(BJ) added. From 3 choices of reacting atoms it relaxed 112 poses with the bonds half made, tried to climb from 16 of them to saddles, and drove the bonds from 10 other starts, and found 13 paths, repeats included. The choices were of these sorts: end on; side on. 3 of the lowest paths were then tried in DFT. The record gives one that runs downhill from the gas if there is one, and otherwise the lowest, preferring those without side reactions. Each saddle has a negative curvature in DFT, and was followed down on both sides. A lower path, or another reaction altogether, may exist. Any barrier between the gas and the path's start wasn't searched for in DFT. Beside those counts, a second search from 40 new starts, with another learned potential, offered DFT no further path. Paths that begin after some other reaction were refused.", "clusters": "A value “on a cluster” is the slab's in HSE06-D3(BJ), plus the named method's less HSE06-D3(BJ)'s on H11F3O2Si5, which is cut from each structure around the reacting atoms, with H on its 8 cut bonds. A gas is its own cluster. Those runs are the DFT code's, all-electron and scalar-relativistic, with the functionals in x2c-TZVPPall with added diffuse functions, and with no counterpoise correction. CCSD(T) is on restricted Hartree–Fock orbitals, with a frozen core and frozen natural orbitals, in x2c-TZVPPall, and MP2 adds the step to x2c-QZVPPall with diffuse functions, without extrapolating. Whatever the cluster leaves out, such as most of a molecule's binding by dispersion, stays the hybrid's. As a test of the cut, the change from r²SCAN+rVV10 to HSE06-D3(BJ) in the barrier differs by 0.03 eV between cluster and slab, or 6% of that value.", "zero_point_terms": "They are harmonic, from the vibrations of 13 atoms at and around the reacting bonds, with all the others held.", "warnings": "The optimiser's points go through the program's interface for dynamics, which can warn of a trajectory's energy whenever the search jumps to an unrelated structure. A real change of electronic state at a given structure shows against its single point, and is then listed as a doubt."}, "known_errors": ["Where 17 saddles from the same search were set against experiments, mostly for small molecules on silicon and metals, r²SCAN+rVV10's energy from the gas was off by 0.38 eV on average (70% of their mean size), and too low in 16. Against seven measured activation energies of eliminations from silanes, halodisilanes and germanes in the gas, r²SCAN+rVV10 with zero-point terms was off by 0.18 eV on average (8%), and missed our mark on the changes between like reactions (0.28 eV off, or about 100% of their mean size). On those molecules ωB97M-V (7%) and CCSD(T) (5%) met our marks. The highest step of one atom's removal didn't predict the measured activation energies of eight whole etches of Si and SiO₂, and missed our mark. Three of those, all by halogens or their atoms, had a stage for which no path to a stable product was found, and the other five were off by 0.8 eV on average (about 80%).", "In a random 44 steps with a whole barrier, a harder search from another seed moved that by a mean 0.04 eV (3%), and lowered no highest saddle by over 0.05 eV, but in two it found only a barrier 0.3 or 0.5 eV (5 or 48%) higher. Of eight with a partial or stray path, it lowered one by 1.05 eV (75% of those barriers' mean). Of 11 with no barrier, it gave a saddle in one. ", "Energies are electronic ones, extrapolated to no smearing, with no zero-point, thermal or entropy terms and no spin–orbit coupling. They hold for this slab and coverage, and the slab's size wasn't varied for this case.", "A surface that earlier steps prepared may not be in its lowest form. ", "Only this bond was searched, so the etchant may react more easily at another. "], "doubts": ["This is the flat monohydride, whereas a wafer that was last cleaned in HF is rougher and richer in H.", "Some of these results are doubtful; see the notes after them."], "reacting_bonds": {"mechanism_searched": "A search for the cleavage of just this bond found no path from the whole etchant and surface. So this one asked only for one O–O bond's parting beside it, and the equation tells what followed.", "how_the_search_began": "side on", "bonds_to_break": ["O85–O86"], "pairs_that_the_search_drew_together": ["Si49–O85", "Si48–O86"], "bonds_free_to_break_or_stay": ["Si49–Si48"]}, "outcome": "One saddle was found on the path.", "values": [{"quantity": "barrier", "definition": "The energy of the saddle less that of the adsorbed complex. The path itself starts 0.08 eV above the latter, and no barrier between those two was calculated.", "eV": {"r²SCAN+rVV10": 0.54, "CCSD(T) on a cluster": 0.92, "HSE06-D3(BJ)": 0.95, "rev-vdW-DF2": 0.44, "RPBE": 0.66, "ωB97M-V on a cluster": 1.14, "r²SCAN+rVV10 on a finer k-mesh": 0.54}, "agreement": "The slab's 3 methods with dispersion span 0.51 eV, or 94% of r²SCAN+rVV10's value.", "zero_point_term_to_add_eV": {"r²SCAN+rVV10": -0.05}}, {"quantity": "saddle's energy from the gas", "definition": "The energy of the saddle less that of the reactants apart. It's negative where the saddle lies below the gas's level.", "eV": {"r²SCAN+rVV10": 0.17, "CCSD(T) on a cluster": 0.62, "HSE06-D3(BJ)": 0.64, "rev-vdW-DF2": 0.14, "RPBE": 0.79, "ωB97M-V on a cluster": 0.83, "r²SCAN+rVV10 on a finer k-mesh": 0.17}, "agreement": "The slab's 3 methods with dispersion agree on the sign, and span 0.50 eV, or 294% of r²SCAN+rVV10's value. RPBE, without dispersion, has the same sign as r²SCAN+rVV10.", "zero_point_term_to_add_eV": {"r²SCAN+rVV10": -0.01}}, {"quantity": "reverse barrier", "definition": "The energy of the saddle less that of the path's end.", "eV": {"r²SCAN+rVV10": 5.89, "CCSD(T) on a cluster": 6.49, "HSE06-D3(BJ)": 6.18, "rev-vdW-DF2": 5.47, "RPBE": 5.64, "ωB97M-V on a cluster": 6.61, "r²SCAN+rVV10 on a finer k-mesh": 5.89}, "agreement": "The slab's 3 methods with dispersion span 0.71 eV, or 12% of r²SCAN+rVV10's value.", "zero_point_term_to_add_eV": {"r²SCAN+rVV10": -0.04}}, {"quantity": "largest rise", "definition": "Each method's own largest rise from one state to a later one, between the reactants and the products, among the states that it calculated. In r²SCAN+rVV10 it's from the adsorbed complex to the saddle.", "eV": {"r²SCAN+rVV10": 0.54, "CCSD(T) on a cluster": 0.92, "HSE06-D3(BJ)": 0.95, "rev-vdW-DF2": 0.44, "RPBE": 0.79, "ωB97M-V on a cluster": 1.14, "r²SCAN+rVV10 on a finer k-mesh": 0.54}, "agreement": "The slab's 3 methods with dispersion span 0.51 eV, or 94% of r²SCAN+rVV10's value.", "zero_point_term_to_add_eV": {"r²SCAN+rVV10": -0.05}}, {"quantity": "adsorption energy", "definition": "The energy of the adsorbed complex less that of the reactants apart. It's negative where the gas binds, before it reacts. Only places near the reacting sites were searched.", "eV": {"r²SCAN+rVV10": -0.36, "CCSD(T) on a cluster": -0.3, "HSE06-D3(BJ)": -0.3, "rev-vdW-DF2": -0.3, "RPBE": 0.13, "ωB97M-V on a cluster": -0.31, "r²SCAN+rVV10 on a finer k-mesh": -0.36}, "agreement": "The slab's 3 methods with dispersion agree on the sign, and span 0.06 eV, or 17% of r²SCAN+rVV10's value. RPBE, without dispersion, has the opposite sign to r²SCAN+rVV10.", "zero_point_term_to_add_eV": {"r²SCAN+rVV10": 0.05}}, {"quantity": "reaction energy", "definition": "The energy of the path's end less that of the reactants apart. It's negative where the step releases energy. The product is the minimum in which this path ends, and may not be the lowest.", "eV": {"r²SCAN+rVV10": -5.72, "CCSD(T) on a cluster": -5.87, "HSE06-D3(BJ)": -5.54, "rev-vdW-DF2": -5.32, "RPBE": -4.85, "ωB97M-V on a cluster": -5.77, "r²SCAN+rVV10 on a finer k-mesh": -5.72}, "agreement": "The slab's 3 methods with dispersion agree on the sign, and span 0.40 eV, or 7% of r²SCAN+rVV10's value. RPBE, without dispersion, has the same sign as r²SCAN+rVV10.", "zero_point_term_to_add_eV": {"r²SCAN+rVV10": 0.04}}], "rate_constants": {"about": "log₁₀ of rates in s⁻¹ over one saddle at one site, by harmonic transition-state theory. Each takes its method's energies, and r²SCAN+rVV10's quantum vibrations of the atoms that the zero-point terms cover, with those under 50 cm⁻¹ raised to that. The spread is that of the methods with dispersion. It isn't the whole error, since tunnelling, other paths, anharmonic motion and the other atoms' entropy are left out. None is given where a barrier is too low for the theory, or from a molecule that the method binds by under 3kT. They haven't been checked against measurements, and aren't rates of growth or etching.", "tables": [{"of": "From the gas over the saddle. It's for a free site and an ideal gas at 1 Torr, and holds while adsorbed molecules mostly desorb again. None is given where they would mostly fill the site.", "rates": [{"celsius": 25, "log10_per_second": {"r²SCAN+rVV10": -1.6, "CCSD(T) on a cluster": -9.1, "HSE06-D3(BJ)": -9.5, "rev-vdW-DF2": -1.0, "RPBE": -11.9, "ωB97M-V on a cluster": -12.7}, "spread_in_decades": 11.7}, {"celsius": 250, "log10_per_second": {"r²SCAN+rVV10": -0.2, "CCSD(T) on a cluster": -4.5, "HSE06-D3(BJ)": -4.8, "rev-vdW-DF2": 0.1, "RPBE": -6.1, "ωB97M-V on a cluster": -6.6}, "spread_in_decades": 6.7}, {"celsius": 600, "log10_per_second": {"r²SCAN+rVV10": 0.7, "CCSD(T) on a cluster": -1.9, "HSE06-D3(BJ)": -2.0, "rev-vdW-DF2": 0.9, "RPBE": -2.9, "ωB97M-V on a cluster": -3.1}, "spread_in_decades": 4.0}]}, {"of": "From the adsorbed complex over the saddle. The molecule can desorb instead, so this doesn't rank gases by how readily they react.", "rates": [{"celsius": 25, "log10_per_second": {"r²SCAN+rVV10": 3.4, "CCSD(T) on a cluster": -3.1, "HSE06-D3(BJ)": -3.5, "rev-vdW-DF2": 5.0, "RPBE": null, "ωB97M-V on a cluster": -6.7}, "spread_in_decades": 11.7}, {"celsius": 250, "log10_per_second": {"r²SCAN+rVV10": 6.9, "CCSD(T) on a cluster": 3.2, "HSE06-D3(BJ)": 3.0, "rev-vdW-DF2": 7.8, "RPBE": null, "ωB97M-V on a cluster": 1.1}, "spread_in_decades": 6.7}, {"celsius": 600, "log10_per_second": {"r²SCAN+rVV10": 8.8, "CCSD(T) on a cluster": 6.6, "HSE06-D3(BJ)": 6.4, "rev-vdW-DF2": 9.3, "RPBE": null, "ωB97M-V on a cluster": 5.3}, "spread_in_decades": 4.0}]}, {"of": "Backwards from the path's end over the saddle.", "rates": [{"celsius": 25, "log10_per_second": {"r²SCAN+rVV10": -87.2, "CCSD(T) on a cluster": -97.3, "HSE06-D3(BJ)": -92.1, "rev-vdW-DF2": -80.0, "RPBE": -82.9, "ωB97M-V on a cluster": -99.3}, "spread_in_decades": 19.3}, {"celsius": 250, "log10_per_second": {"r²SCAN+rVV10": -44.8, "CCSD(T) on a cluster": -50.6, "HSE06-D3(BJ)": -47.6, "rev-vdW-DF2": -40.7, "RPBE": -42.3, "ωB97M-V on a cluster": -51.7}, "spread_in_decades": 11.0}, {"celsius": 600, "log10_per_second": {"r²SCAN+rVV10": -22.3, "CCSD(T) on a cluster": -25.7, "HSE06-D3(BJ)": -24.0, "rev-vdW-DF2": -19.8, "RPBE": -20.8, "ωB97M-V on a cluster": -26.4}, "spread_in_decades": 6.6}]}]}, "states": {"about": "All of these are r²SCAN+rVV10's, unless a key names another method. An atom's number is its place in the cell, and a bonded neighbour is any atom within about 1.3 times the sum of the covalent radii, which at a saddle can be a mere contact. Energies count from the surface before the step, with any arriving gas far away. An imaginary wavenumber is from DFT's curvature along a direction that the optimiser's model gave, so its size is a lower limit. Stiff vibrations are the harmonic ones above 1300 cm⁻¹, of the atoms around the reacting bonds alone. Bader's charges are left out where their basins were doubtful, and on a slab with covalent bonds between like atoms, where their signs can mislead. Löwdin's are on another scale, and are too positive by the electrons that their orbitals miss, as their mean shows. A slab's gap and edges are those of the whole thin slab at its k-points, surface states and underside included, so they aren't the material's own. Those points omit Γ, so they can overstate even the slab's gap, and serve only to compare states. Where a molecule has no bound empty level, its LUMO is a state of its box. The dipole is the whole cell's, and is positive where its positive end is on top.", "in_order": [{"state": "the surface before the step", "is": "a minimum", "lengths_Å": {"Si49–Si48": 2.33}, "stiff_vibrations_per_cm": [2175], "bonded_neighbours_Å": {"Si48": "Si49 2.33, Si56 2.36, Si33 2.37, Si36 2.38", "Si49": "F81 1.58, F80 1.59, F83 1.59, Si48 2.33"}, "loewdin_charges_e": {"Si48": -0.08, "Si49": 1.66, "mean of all atoms": 0.04}, "gap_eV": {"r²SCAN+rVV10": 1.81, "HSE06-D3(BJ)": 2.25}, "band_edges_from_the_vacuum_eV": {"r²SCAN+rVV10": {"highest_filled": -5.55, "lowest_empty": -3.74}, "HSE06-D3(BJ)": {"highest_filled": -5.82, "lowest_empty": -3.57}}, "dipole_e_Å": -0.16}, {"state": "the arriving gas", "is": "a molecule of H₂O₂", "lengths_Å": {"O85–O86": 1.45}, "stiff_vibrations_per_cm": [1335, 1441, 3756, 3760], "bonded_neighbours_Å": {"O85": "H87 0.97, O86 1.45", "O86": "H88 0.97, O85 1.45"}, "loewdin_charges_e": {"O85": -0.36, "O86": -0.36, "mean of all atoms": 0.04}, "homo_lumo_gap_eV": {"r²SCAN+rVV10": 5.96, "HSE06-D3(BJ)": 7.36}}, {"state": "the adsorbed complex", "is": "a minimum off the path, the lowest that was found with the gas whole, which may lie at another site", "energy_eV": -0.36, "lengths_Å": {"O85–O86": 1.45, "H88–F80": 1.96, "O85–Si52": 3.25}, "stiff_vibrations_per_cm": [1334, 1456, 2179, 3701, 3712], "bonded_neighbours_Å": {"Si52": "H82 1.48, H75 1.49, Si43 2.34, Si44 2.35", "F80": "Si49 1.60", "O85": "H87 0.97, O86 1.45", "O86": "H88 0.97, O85 1.45", "H88": "O86 0.97"}, "loewdin_charges_e": {"Si52": 0.29, "F80": -0.48, "O85": -0.36, "O86": -0.35, "H88": 0.42, "mean of all atoms": 0.04}, "gap_eV": {"r²SCAN+rVV10": 1.81, "HSE06-D3(BJ)": 2.25}, "dipole_e_Å": -0.28}, {"state": "the path's start", "is": "a minimum", "energy_eV": -0.29, "lengths_Å": {"O85–O86": 1.45, "Si49–O85": 3.69, "Si48–O86": 3.85, "Si49–Si48": 2.35}}, {"state": "the saddle", "is": "a saddle", "energy_eV": 0.17, "lengths_Å": {"O85–O86": 1.69, "Si49–O85": 3.08, "Si48–O86": 2.71, "Si49–Si48": 2.54}, "imaginary_wavenumber_per_cm": 289, "stiff_vibrations_per_cm": [2162, 3281, 3742], "bonded_neighbours_Å": {"Si48": "Si56 2.35, Si36 2.37, Si33 2.40, Si49 2.54", "Si49": "F80 1.59, F81 1.59, F83 1.62, O86 1.82, Si48 2.54", "O85": "H87 0.97", "O86": "H88 0.99, Si49 1.82"}, "loewdin_charges_e": {"Si48": -0.01, "Si49": 1.73, "O85": -0.44, "O86": -0.39, "mean of all atoms": 0.04}, "gap_eV": {"r²SCAN+rVV10": 1.03, "HSE06-D3(BJ)": 1.56}, "dipole_e_Å": -0.23}, {"state": "the path's end", "is": "a minimum", "energy_eV": -5.72, "lengths_Å": {"O85–O86": 3.68, "Si49–O85": 3.78, "Si48–O86": 1.67, "Si49–Si48": 3.19}, "stiff_vibrations_per_cm": [1629, 2155, 3782, 3889], "bonded_neighbours_Å": {"Si48": "O86 1.67, Si56 2.34, Si33 2.38, Si36 2.39", "Si49": "F80 1.57, F83 1.57, F81 1.58, O86 1.58", "O85": "H87 0.96, H88 0.96", "O86": "Si49 1.58, Si48 1.67"}, "loewdin_charges_e": {"Si48": 0.59, "Si49": 2.06, "O85": -0.72, "O86": -0.81, "mean of all atoms": 0.04}, "gap_eV": {"r²SCAN+rVV10": 1.87, "HSE06-D3(BJ)": 2.31}, "dipole_e_Å": 0.18, "other_bonds_since_the_reactants": "Si49–O86 and O85–H88 formed, and O86–H88 parted"}]}, "structures": {"about": "Positions in Å of the reacting groups and the atoms that hold them, with the vacuum along +z. The minima and saddles are r²SCAN+rVV10's. The slab is periodic in its plane, so two bonded atoms may be printed a cell apart.", "the path's start": "Si33 -0.04 5.42 12.50; Si36 2.77 2.80 12.38; Si48 1.30 3.97 13.85; Si49 1.83 5.30 15.73; Si56 0.41 2.09 14.96; F80 0.66 5.00 16.79; F81 3.15 5.24 16.61; F83 1.63 6.85 15.44; O85 1.60 2.79 18.43; O86 2.48 2.68 17.28; H87 1.00 3.49 18.12; H88 3.24 3.21 17.57", "the saddle": "Si33 -0.03 5.44 12.50; Si36 2.75 2.80 12.37; Si48 1.30 3.97 13.85; Si49 1.79 5.34 15.93; Si56 0.38 2.10 14.92; F80 0.49 5.14 16.83; F81 2.96 6.00 16.80; F83 1.38 6.69 15.14; O85 2.76 3.14 17.86; O86 2.41 3.66 16.29; H87 1.88 2.77 18.01; H88 3.35 3.57 16.01", "the path's end": "Si33 -0.05 5.42 12.47; Si36 2.75 2.81 12.39; Si48 1.22 3.94 13.83; Si49 1.73 5.65 16.47; Si56 0.41 2.05 14.96; F80 0.30 5.61 17.14; F81 2.75 5.09 17.54; F83 2.13 7.16 16.26; O85 3.06 2.24 17.42; O86 1.78 4.82 15.13; H87 2.69 1.72 18.13; H88 3.15 3.13 17.77"}, "notes_on_the_results": {"doubts": ["By the path's end, O86–H88 parted too. The search didn't ask for that, and the energies include it."]}, "run_times": ["r²SCAN+rVV10 relaxation, with the learned potential PET-MAD choosing the steps, 18 runs (80 to 88 atoms): 23 to 94 s each on 16 vCPUs (AMD EPYC, Intel Xeon).", "r²SCAN+rVV10 single point, with a search for lower electronic states, 25 runs (80 to 88 atoms): 44 to 235 s each on 16 vCPUs (AMD EPYC, Intel Xeon).", "search for the lowest product with the learned potential PET-MAD and D3(BJ), 3 runs (82 to 88 atoms): 173 to 249 s each on 16 vCPUs (AMD EPYC, Intel Xeon).", "r²SCAN+rVV10 relaxation of a molecule in the DFT code, with the learned potential PET-MAD choosing the steps, 4 runs (2 to 6 atoms): 11 to 38 s each on 8 vCPUs (AMD EPYC).", "r²SCAN+rVV10 single point of a molecule in the DFT code, with a search for lower electronic states, 6 runs (2 to 6 atoms): 17 to 37 s each on 8 vCPUs (AMD EPYC).", "relaxations with the learned potential PET-MAD and D3(BJ) (84 atoms): 257 s on 8 vCPUs (AMD EPYC).", "search for the step's paths with the learned potential PET-MAD and D3(BJ), 2 runs (88 atoms): 2,463 to 6,167 s each on 16 vCPUs (AMD EPYC, Intel Xeon).", "starts for a second search with the learned potential PET-MAD and D3(BJ), 2 runs (88 atoms): 346 to 409 s each on 8 vCPUs (AMD EPYC).", "searches for saddles and their ends with a learned potential, and not DFT, 2 runs (88 atoms): 60 to 205 s each on one shared H100.", "r²SCAN+rVV10 search for saddles and their ends in the DFT code, with the learned potential PET-MAD choosing the steps, 2 runs (88 atoms): 1,238 to 1,391 s each on 16 vCPUs (AMD EPYC, Intel Xeon).", "first guesses at the step's saddles with the learned potential PET-MAD and D3(BJ) (88 atoms): 353 s on 16 vCPUs (AMD EPYC).", "relaxations with a learned potential, and not DFT (82 atoms): 27 s on one shared H100.", "checks of the proposed structures with the learned potential PET-MAD and D3(BJ) (88 atoms): 39 s on 8 vCPUs (AMD EPYC).", "rev-vdW-DF2 single point of a molecule in the DFT code, with a search for lower electronic states, 2 runs (4 to 6 atoms): 20 s each on 8 vCPUs (AMD EPYC).", "RPBE single point of a molecule in the DFT code, with a search for lower electronic states, 2 runs (4 to 6 atoms): 10 to 13 s each on 8 vCPUs (AMD EPYC).", "HSE06-D3(BJ) single point of a molecule in the DFT code, with a search for lower electronic states, 2 runs (4 to 6 atoms): 17 to 23 s each on 8 vCPUs (AMD EPYC).", "ωB97M-V single point of a molecule in the DFT code, with a search for lower electronic states, 2 runs (4 to 6 atoms): 41 to 62 s each on 8 vCPUs (AMD EPYC).", "rev-vdW-DF2 single point, with a search for lower electronic states, 4 runs (82 to 88 atoms): 37 to 67 s each on 16 vCPUs (AMD EPYC, Intel Xeon).", "RPBE single point, with a search for lower electronic states, 4 runs (82 to 88 atoms): 26 to 53 s each on 16 vCPUs (AMD EPYC).", "HSE06-D3(BJ) single point, with a search for lower electronic states, 2 runs (84 atoms): 14 to 16 s each on one H200.", "ωB97M-V single point, with a search for lower electronic states, 2 runs (82 to 84 atoms): 36 to 39 s each on one H200.", "HSE06-D3(BJ) single point, with a search for lower electronic states, 2 runs (82 to 88 atoms): 17 to 18 s each on one H100.", "r²SCAN+rVV10 force constants by finite differences in the DFT code, 7 runs (82 to 88 atoms): 335 to 1,483 s each on 16 vCPUs (AMD EPYC, Intel Xeon).", "r²SCAN+rVV10 force constants by finite differences in the DFT code, 2 runs (4 to 6 atoms): 91 to 153 s each on 8 vCPUs (AMD EPYC).", "ωB97M-V single point, with a search for lower electronic states (88 atoms): 38 s on one H100.", "rev-vdW-DF2 single points on 3 structures in the DFT code, with a search for lower electronic states (88 atoms): 237 s on 16 vCPUs (Intel Xeon).", "RPBE single points on 3 structures in the DFT code, with a search for lower electronic states (88 atoms): 174 s on 16 vCPUs (Intel Xeon).", "HSE06-D3(BJ) single points on 3 structures in the DFT code, with a search for lower electronic states (88 atoms): 56 s on one H200.", "r²SCAN+rVV10 single points on 3 structures in the DFT code, with a search for lower electronic states (88 atoms): 630 s on 16 vCPUs (AMD EPYC).", "single points of a molecule or a capped cluster in HSE06-D3(BJ), ωB97M-V, r²SCAN+rVV10, in a triple-zeta basis, in the DFT code, 5 runs (4 to 21 atoms): 6 to 25 s each on 8 vCPUs (AMD EPYC).", "CCSD(T) of a molecule or a capped cluster in a triple-zeta basis, with MP2 in a quadruple-zeta one, in the DFT code (17 atoms): 48 s on 16 vCPUs (AMD EPYC).", "CCSD(T) of a molecule or a capped cluster in a triple-zeta basis, with MP2 in a quadruple-zeta one, in the DFT code (4 atoms): 8 s on 8 vCPUs (AMD EPYC).", "CCSD(T) of a molecule or a capped cluster in a triple-zeta basis, with MP2 in a quadruple-zeta one, in the DFT code, 3 runs (21 atoms): 80 to 112 s each on 32 vCPUs (AMD EPYC, Intel Xeon).", "search for open lines to the bond with the learned potential PET-MAD and D3(BJ) (88 atoms): 1,004 s on 16 vCPUs (AMD EPYC)."]}